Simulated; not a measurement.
{"formula": "HgZn3O4", "space_group": "Pmn2_1", "property": "Bader charges", "method": {"name": "r²SCAN, with Bader's analysis of the density", "program": "our DFT code", "known_error": "In our tests on over 100 crystals, our DFT code's and VASP's mean charges of an element differed by 0.01 e in the median, and by about 0.3 e at most, in perchlorates, where our DFT code's match a calculation with all the electrons."}, "notes": ["A Bader charge is not an oxidation state: in a salt it's usually smaller, and in an alloy it also counts how the atoms share the space.", "Our own script averages the atoms' charges, and gives any maximum of the density on a bond between two like atoms of a non-metal or metalloid to those atoms.", "The values leave out spin–orbit coupling.", "The remaining notes are on the crystal's structure and ground state.", "The ground state's two gaps alone don't show whether spin–orbit coupling has inverted the bands.", "The gap of an oxide of Zn, Cd, In or tetravalent Sn in r²SCAN is often half the real one."], "values": {"mean_charges_e": {"Hg": 0.93, "Zn": 1.29, "O": -1.2}, "mean_basin_volumes_Å3": {"Hg": 20.3, "Zn": 10.6, "O": 13.1}}, "structure": {"cell": {"a": 6.678, "b": 5.775, "c": 5.414}, "sites": [["Hg", "2a", 0, 0.164, 0], ["Zn", "2a", 0, 0.8217, 0.4975], ["Zn", "4b", 0.2487, 0.336, 0.4953], ["O", "2a", 0, 0.1571, 0.423], ["O", "2a", 0, 0.7935, 0.8606], ["O", "4b", 0.2266, 0.6502, 0.3573]], "relaxed_in": "r²SCAN", "starting_structure": "a calculated one from the Alexandria database"}, "ground_state": {"method": "r²SCAN", "program": "our DFT code", "energy_above_hull_meV_per_atom": 54, "magnetic_order": "none"}, "run_times": {"this_property": ["Our DFT code, r²SCAN single point with Bader charges (16 atoms, 200 k-points): 50 s on 4 vCPUs (Intel Xeon)."]}}